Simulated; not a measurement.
{"formula": "Fr4FeSbCl12", "space_group": "P4/mmm", "property": "band gap", "method": {"name": "HSE06, without phonons or spin–orbit coupling, but for the values that name the coupling", "program": "dft", "known_error": "In our tests on 44 magnetic insulators of 3d metals, HSE06 missed the measured gap, mostly an edge of absorption, by 0.7 eV on average, and was usually too wide."}, "notes": ["That is with the moments along c, and is only an estimate, since a magnet's band edges may be other states in the two methods.", "The remaining notes are on the crystal's structure and ground state.", "Nearly all the compounds of Fr from which the hull is built are copies of like elements' compounds, so a missing competing phase is likelier than usual.", "r²SCAN+U+rVV10 can choose the wrong magnetic order, or give one to a crystal that really has none."], "structure": {"cell": {"a": 7.353, "c": 10.319}, "sites": [["Fr", "4i", 0, 0.5, 0.2294], ["Fe", "1a", 0, 0, 0], ["Sb", "1d", 0.5, 0.5, 0.5], ["Cl", "2g", 0, 0, 0.2352], ["Cl", "2h", 0.5, 0.5, 0.2679], ["Cl", "4j", 0.2321, 0.2321, 0], ["Cl", "4k", 0.2693, 0.2693, 0.5]], "relaxed_in": "r²SCAN+U+rVV10 (U = 2.5 eV on Fe)", "starting_structure": "a guess, made by putting other elements into another crystal's structure, with its cell estimated from like compounds, by learned potentials and a fit to DFT's volumes"}, "values": {"band_gap_eV": 1.8, "gap_type": null, "least_direct_gap_eV": null, "band_gap_with_spin_orbit_eV": 1.81, "sizes_of_the_largest_moments_within_atomic_spheres_μB": {"Fe": 4.13}}, "ground_state": {"method": "r²SCAN+U+rVV10", "program": "dft", "energy_above_hull_meV_per_atom": 0, "band_gap_eV": 1.0, "band_gap_with_spin_orbit_eV": 1.01, "magnetic_order": "antiferromagnetic"}, "notes_on_the_results": {"notes": ["Whether the gap is direct is left open, since the calculated cell, of 36 atoms, is nearly 8 copies of a smaller one, whose bands it folds together.", "The gap with spin–orbit coupling is HSE06's, plus the 0.01 eV that the coupling adds to the gap in r²SCAN+U+rVV10 on this structure."]}, "run_times": {"this_property": ["HSE06 single point with band energies (36 atoms, 4 k-points, bands at 3 k-points, spin-polarised): 33 s on 32 vCPUs (AMD EPYC)."]}}